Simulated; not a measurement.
{"formula": "Bi2O3", "space_group": "P-42_1c", "property": "relaxed structure and formation energy", "method": {"name": "r²SCAN", "program": "dft", "known_error": "On oxides and halides in our tests, it missed measured formation enthalpies by 0.07 eV per atom and volumes by 1% on average. Its competing phases and elements may have used one too. Put on one zero, their energies agreed within 0.13 meV per atom in nine of ten, but about one magnetic run in fifty ended in another state."}, "notes": ["The values with spin–orbit coupling rest on a further run, with no atom moved. All the others leave it out. In our tests on four compounds of Pb, formation energies lay 0.12 eV per atom below measured enthalpies on average without the coupling, and 0.03 below with it.", "The hull is built from a list of measured and predicted phases of these elements, in the same method. Most of those were relaxed by a learned potential and then loosely by DFT, which in a few left the potential's cell as it was.", "Without spin–orbit coupling, which lowers free atoms of Tl, Pb, Bi and Po, the cohesive energy is too high.", "A label such as O1 counts that element's sites, in the structure's order.", "The formation energy is relative to rhombohedral Bi and O₂ molecules.", "A real form can lie above another if it is made at high pressure or temperature. DFT can also misrank two forms, as r²SCAN puts rutile above anatase, and hcp Co above bcc.", "With spin–orbit coupling a gap in r²SCAN is usually too narrow, so it needn't be nearer the real one than the gap without."], "caution": "Some of these results are doubtful; see the notes after them.", "values": {"formation_energy_eV_per_atom": -1.275, "energy_above_hull_meV_per_atom": 8, "cohesive_energy_eV_per_atom": 3.89, "band_gap_eV": 2.1, "gap_is_direct": true, "least_direct_gap_eV": 2.1, "density_g_per_cm3": 8.91, "volume_Å3_per_atom": 17.37, "magnetic_order": "none", "formation_energy_with_spin_orbit_eV_per_atom": -1.104, "band_gap_with_spin_orbit_eV": 1.93, "least_direct_gap_with_spin_orbit_eV": 1.93, "dimensions_of_bonding": 3, "is_polar": false, "nearest_neighbours_Å": {"Bi–O": 2.11}, "neighbours": {"Bi": "5 O (4 at 2.11 to 2.38 and 1 at 2.71 Å) [1 more O at 3.19 Å]", "O1": "4 Bi (2 at 2.11 and 2 at 2.71 Å, the nearest two 130° apart)", "O2": "3 Bi (1 at 2.12, 1 at 2.30 and 1 at 2.38 Å)"}, "shortest_distances_of_other_pairs_Å": {"Bi–Bi": 3.69}, "lowest_mixture_of_other_formulas": [{"formula": "Bi25O38", "space_group": "P1", "share_of_atoms": 0.995, "formation_energy_eV_per_atom": -1.247, "structure_is_from": "the Materials Project"}, {"formula": "Bi", "share_of_atoms": 0.005}], "energy_above_that_mixture_meV_per_atom": -35}, "measured": ["Measured at an unlisted temperature: a = 7.739 Å and c = 5.636 Å (Blower and Greaves, Acta Crystallographica C, 1988; COD 9007723). The relaxed volume is 2.9% larger. In the measured cell, the relaxed fractional coordinates put every atom within 0.12 Å of its measured place.", "The measured optical gap is 2.27 eV, from a Tauc plot for an indirect gap, at an unstated temperature, by diffuse reflectance, on a powder, taken here to be of the form with space group P-42_1c (Cadenbach et al., Molecules, 2025).", "Measured: band gap 2.58 eV (β, tetragonal).", "Measured: band gap 2.58 eV (β, indirect).", "Measured on Bi2O3 (P21/c): cohesive energy 3.61 eV per atom (heats of formation).", "Measured on Bi2O3 (P21/c): cohesive energy 1735.6 kJ/mol (298 K, enthalpy of atomisation at 298.15 K).", "Measured on Bi2O3 (P21/c): cohesive energy 1735.6 kJ/mol (298 K, standard enthalpy of atomisation).", "Measured: density 9.14 g/cm³ (β, tetragonal).", "Measured: density 9.17 g/cm³ (β, metastable phase).", "Measured on Bi2O3 (α (bismite), P21/c): formation enthalpy -573.9 kJ/mol, or -1.1896 eV/atom (298 K).", "Measured on Bi2O3 (monoclinic, P21/c): formation enthalpy -574 kJ/mol, or -1.19 eV/atom (298 K).", "Measured on Bi2O3 (P21/c): formation enthalpy -577 kJ/mol (298 K).", "Measured: volume 16.91 Å³/atom (diffraction)."], "structure": {"cell": {"a": 7.851, "c": 5.637}, "sites": [["Bi", "8e", 0.0271, 0.2586, 0.243], ["O", "4d", 0, 0.5, 0.4018], ["O", "8e", 0.1794, 0.2111, 0.5467]], "relaxed_in": "r²SCAN", "before_relaxation": {"source": "a measured one from the Crystallography Open Database", "space_group": "P-42_1c", "cell": {"a": 7.739, "c": 5.636}, "sites": [["Bi", "8e", 0.0174, 0.2545, 0.2385], ["O", "4d", 0, 0.5, 0.3939], ["O", "8e", 0.1875, 0.2095, 0.5286]]}}, "notes_on_the_results": {"notes": ["DFT reaches this structure both by itself and after a learned potential has taken the relaxation's first steps. No distortion of lower symmetry was looked for, except any that an order of spins or orbitals brings, so the crystal may be unstable against one.", "Through its 5 O, Bi shares edges with 3 Bi, and corners with 6 Bi (Bi–O–Bi 114 to 135°).", "The crystal lies 8 meV per atom above another structure of this formula, a measured one (COD 1526458) in space group P2_1/c. That structure has a formation energy of −1.284 eV per atom and 16.7 Å³ per atom, and is listed with 20 atoms in its primitive cell. On its own mesh of k-points, that structure's gap is 2.8 eV in r²SCAN.", "The relaxed crystal is itself among the listed phases, one from the Materials Project, and the Materials Project or the COD lists a sample in its space group.", "No moments survive from a start with parallel spins.", "The band gap is direct, at Γ.", "Without spin–orbit coupling, a wide gap in r²SCAN of an oxide of Bi is typically within about 10% of the measured edge of absorption."]}, "run_times": {"relaxation_and_ground_state": ["r²SCAN single point, 4 runs (20 atoms): from 5 s (16 k-points) to 17 s (175 k-points) on 4 vCPUs (AMD EPYC), summing to 48 s.", "r²SCAN relaxation, 2 runs (20 atoms, 6 steps): 10 s (16 k-points) and 14 s (24 k-points) on 4 vCPUs (AMD EPYC).", "r²SCAN single point with band energies (20 atoms, 24 k-points, bands at 38 k-points): 6 s on 16 vCPUs (AMD EPYC).", "r²SCAN single point with band energies (20 atoms, 24 k-points, bands at 4 k-points): 7 s on 4 vCPUs (AMD EPYC).", "r²SCAN+SOC single point with band energies, 2 runs (20 atoms, 16 k-points): 15 s (bands at 11 k-points) and 17 s (with a search for the band edges over many further k-points) on 16 vCPUs (AMD EPYC).", "Together these used 15 vCPU-minutes."]}}